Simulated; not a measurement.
{"formula": "CoNb2O6", "space_group": "Pbcn", "property": "a calculation that gave no result", "of": {"calculation": "magnetocrystalline anisotropy", "settings": {"functional": "r2SCAN", "self-consistent": false}}, "method": {"name": "magnetocrystalline anisotropy, for the crystal as relaxed in r²SCAN+U (U = 2.3 eV on Co)", "program": "dft"}, "notes": ["The remaining notes are on the crystal's structure and ground state.", "In our tests on oxides, the gap in r²SCAN with a U missed measured ones by 0.5 eV on average, and was about as often too wide as too narrow.", "r²SCAN+U can choose the wrong magnetic order, or give one to a crystal that really has none."], "caution": "The crystal's structure or ground state is in some doubt; see the notes after the results.", "structure": {"cell": {"a": 14.157, "b": 5.744, "c": 5.046}, "sites": [["Co", "4c", 0, 0.1588, 0.25], ["Nb", "8d", 0.1598, 0.3188, 0.7482], ["O", "8d", 0.0789, 0.1188, 0.907], ["O", "8d", 0.0958, 0.3947, 0.425], ["O", "8d", 0.2445, 0.3753, 0.0773]], "relaxed_in": "r²SCAN+U (U = 2.3 eV on Co)", "starting_structure": "a measured one from the Crystallography Open Database"}, "ground_state": {"method": "r²SCAN+U", "program": "dft", "energy_above_hull_meV_per_atom": 0, "magnetic_order": "ferromagnetic", "kind_of_order_is_decided_in_this_method": false}, "notes_on_the_results": {"notes": ["The anisotropy is not settled, since the spins' response to spin–orbit coupling comes out unstable. An unstable response may be the method's fault, or the calculated collinear order may be no minimum.", "The remaining notes are on the crystal's structure and ground state.", "The magnetic order is undecided, since the lowest states are too close to rank with confidence.", "The gap depends on the order: in r²SCAN+U and on the same k-points, another state, with opposed spins and no net moment, has a gap that is 0.14 eV wider."]}, "run_times": {"this_calculation": ["r²SCAN single point with force-theorem magnetic anisotropy, stopped by an error, 3 runs (36 atoms, 30 k-points, spin-polarised): 54 s to 2.4 min each on 16 vCPUs (AMD EPYC), summing to 4.6 min."]}}